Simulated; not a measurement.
{"formula": "TiCoSb", "space_group": "F-43m", "property": "the elastic constants, and the bulk, shear and Young's moduli", "method": {"name": "small strains, starting from the crystal as relaxed in LAK", "program": "VASP 6.6.1", "run_in": "LAK", "as_run": ["VASP strained the relaxed crystal, in LAK."], "in_general": "The cell is strained slightly along each independent direction, its atoms are relaxed, and the elastic constants are read from the stresses, in the ground state's own method and magnetic order. The moduli are Hill's means for a dense polycrystal at 0 K. They say how a perfect crystal gives at first, and nothing of when it yields or breaks. Our DFT code, VASP or ABINIT gives the forces and stresses, and our own scripts fit the constants to them. Outside our DFT code they also relax the atoms, and they correct VASP's stress for its cutoff."}, "notes": ["VASP strained the relaxed crystal, in LAK."], "structure": {"cell": {"a": 5.933}, "sites": [["Ti", "4a", 0, 0, 0], ["Co", "4c", 0.25, 0.25, 0.25], ["Sb", "4b", 0.5, 0.5, 0.5]], "relaxed_in": "LAK", "starting_structure": "a calculated one from the Materials Project"}, "values": {"bulk_modulus_in_GPa": 145, "shear_modulus_in_GPa": 86, "Young's_modulus_in_GPa": 215}, "notes_on_the_results": {"notes": ["Elastic constants in GPa (atoms relaxed under strains of about 1%): C₁₁ = 278, C₁₂ = 78.7, C₄₄ = 77.8.", "A polycrystal, by Hill's mean: bulk modulus 145 GPa, shear modulus 85.9 GPa, Young's modulus 215 GPa, Poisson's ratio 0.25."]}, "run_times": {"this_calculation": ["The learned potential PET-OMat, finite-difference Hessian to precondition DFT's relaxation, 2 runs (3 atoms): 9 s each on 4 vCPUs (AMD EPYC).", "VASP, LAK relaxation in a fixed cell for the elastic constants, 2 runs (3 atoms, 7×7×7 k-mesh, 4 steps): 5.2 to 5.8 min each on 4 vCPUs (AMD EPYC).", "Together these used 46 vCPU-minutes."]}}